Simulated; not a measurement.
{"material": "amorphous SiO₂/largely crystalline HfO₂ with an oxide layer of 75% Mg and 25% Ga", "family": "dipole layers between amorphous silica and largely crystalline hafnia", "design": {"dopant": "Ga", "codopant": "Mg", "share": 75}, "added_cations_1e14_per_cm2": {"Ga": 1.81, "Mg": 5.44}, "method": "Learned potentials made this structure. NEP89 quenched the two films, and PET-MAD relaxed them, and then, with every mass set to 25 u, melted the middle of the stack at 5000 K, held it at 3200 K for 4.5 ps, cooled it to 1400 K in 9 ps and then to 100 K, and relaxed it. r²SCAN at 500 eV (PAW, Γ point, dipole correction) then relaxed it for up to 12 steps, towards 0.12 eV/Å. Atoms tagged 0 stayed where the potentials put them, and those tagged 2 moved as one body. The undoped stacks' and crystalline oxides' values were calculated beforehand in the DFT code, with the same PAW files. A threshold shift is the vacuum step of a blank, which is the same stack with a layer of HfO₂, less this stack's.", "check_against_measurements": "This method missed its check: for six elements, differences between mean shifts were 0.32 V off, where 0.25 was allowed and predicting no change gives 0.44. That supports a large change's direction, and not its size. The other quantities are unchecked. No measured shift was compared for Ga.", "limits": "There is no silicon channel, gate metal or fixed charge, and the layer was put at the interface by hand. The potentials have no explicit long-range electrostatics. PET-MAD's energies favour large dipoles more than r²SCAN's do, so it probably exaggerates differences between layers. The slab's free faces can set its gap. The melt's height is fixed by an assumed volume for each oxide, which the added thickness mostly repeats.", "note": "This is one small glass. Its step scatters from glass to glass by 0.6 to 1.2 V, depending on the layer, so only the mean of many is a prediction. A state's shares are as the DFT code divides it among the atoms, and another division would give other shares.", "zero_of_the_shifts": "The blank only adds HfO₂ to HfO₂, which should shift nothing, yet its vacuum step lies 0.26 ± 0.05 V from that of the stack with no layer, for an unknown cause. So the zero of these shifts is unsure by about that much, and those from the blank were mostly more negative than the measured ones. This layer's mean shift is negative from the blank and positive from the stack with no layer, so the calculation doesn't show which way it moves a threshold.", "threshold_shift_of_all_cells_V": {"mean": -0.257, "standard_error": 0.077, "cells": 128, "mean_from_the_stack_with_no_layer": 0.007}, "r2SCAN": {"vacuum_step_hafnia_less_silica_eV": 0.026, "slab_gap_eV": 3.748, "highest_filled_state_shares": {"O": 0.95, "Si": 0.03, "Hf": 0.0, "Mg": 0.02, "Ga": 0.0}, "lowest_empty_state_shares": {"O": 0.68, "Si": 0.26, "Hf": 0.0, "Mg": 0.05, "Ga": 0.01}, "threshold_shift_V": -1.652, "largest_force_left_eV_per_angstrom": 0.105, "dopants": {"Ga": {"effective_coordination_number": 3.86, "oxygen_bond_angstrom": 1.83, "share_of_its_oxygens_on_Si": 0.5, "share_of_its_oxygens_on_Hf": 0.5}, "Mg": {"effective_coordination_number": 4.66, "oxygen_bond_angstrom": 2.038, "share_of_its_oxygens_on_Si": 0.42, "share_of_its_oxygens_on_Hf": 0.71}}, "Si_O_Si_bridges": 42, "oxygens_on_one_Si": 12, "O_O_bonds": 0}, "structure_from_the_learned_potentials": {"cell_angstrom": [10.5, 10.5, 28.0], "elements": "O Si O O O O O O O O O O O Si Si Si O O Si Si O O O O Si Si O Si Si O Si O Si O O O O Si O Si Si O O O Si O O O O O Si O O O O O O O Si O Si O Si O O Si Si Si Si O O O O Hf O O O Hf O O O Hf O O Hf O O Hf Hf O O Hf O O O O Hf O O O O Hf Hf O Hf O Hf Hf O Hf O O O Hf O O Hf O O Hf O O O Hf Hf O Hf O O O O Hf Hf O O Hf O O O O O Hf O O O Mg O Ga O Mg O Mg Ga O Mg O O Mg O O Mg", "tags": "10011000111011110011001000001110011011000111110101101001111000011100110012112122211122112221111112212122222121121222112122112111221221122111222111111111111111111", "positions_angstrom": [[9.921, 7.117, 11.972], [8.002, 7.991, 5.972], [7.133, 3.147, 7.343], [7.977, 6.482, 9.393], [0.791, 4.42, 9.615], [8.863, 3.274, 5.435], [6.727, 7.056, 5.585], [1.797, 2.548, 8.422], [9.744, 6.219, 14.542], [5.056, 4.33, 12.918], [1.842, 6.41, 10.713], [3.029, 1.208, 6.508], [9.99, 9.573, 12.429], [6.55, 9.629, 11.778], [9.796, 2.72, 11.937], [5.513, 2.82, 13.651], [7.755, 9.486, 5.31], [6.931, 1.698, 5.086], [4.707, 5.04, 11.504], [2.941, 7.501, 11.421], [6.109, 5.636, 7.718], [7.339, 0.576, 7.446], [10.451, 2.176, 10.52], [2.779, 5.827, 8.323], [5.842, 5.8, 6.131], [6.678, 1.872, 8.213], [9.803, 2.257, 7.89], [6.895, 0.259, 5.887], [4.657, 8.963, 9.437], [4.359, 2.052, 14.389], [8.461, 6.488, 15.5], [10.271, 7.116, 8.103], [10.006, 3.238, 6.572], [1.55, 0.324, 13.612], [5.799, 2.142, 12.16], [5.298, 10.439, 5.89], [5.921, 5.22, 10.403], [7.123, 1.905, 11.325], [10.113, 4.796, 7.018], [2.876, 5.554, 6.724], [8.895, 7.682, 8.761], [6.998, 2.042, 9.735], [8.244, 3.028, 11.666], [5.616, 9.816, 10.431], [9.203, 8.479, 11.532], [9.891, 1.641, 13.082], [8.03, 8.326, 7.556], [3.461, 4.377, 10.568], [1.516, 6.285, 6.139], [5.71, 9.464, 13.112], [10.455, 0.192, 13.534], [4.183, 9.732, 8.055], [7.588, 0.404, 11.711], [0.881, 2.665, 5.923], [4.234, 6.1, 6.0], [9.373, 8.702, 9.91], [4.197, 6.56, 11.784], [3.311, 8.544, 10.244], [2.322, 5.166, 9.73], [3.01, 3.944, 6.53], [10.464, 6.344, 6.679], [6.355, 4.455, 5.315], [4.367, 0.51, 7.093], [10.459, 4.127, 12.394], [2.283, 8.203, 12.69], [6.352, 6.231, 9.202], [2.219, 2.569, 6.842], [7.271, 3.165, 5.73], [0.369, 2.8, 9.115], [5.501, 7.604, 9.163], [9.401, 7.14, 5.673], [5.075, 1.674, 7.996], [4.085, 0.151, 17.816], [9.128, 10.158, 22.486], [3.958, 2.135, 19.331], [9.307, 9.637, 17.737], [5.628, 8.694, 21.093], [9.343, 6.031, 18.731], [2.128, 0.917, 20.906], [2.129, 3.442, 21.095], [7.378, 0.951, 22.862], [5.82, 8.588, 14.939], [2.701, 6.953, 16.911], [7.134, 10.114, 18.841], [7.377, 7.576, 21.383], [3.876, 6.202, 22.854], [1.727, 5.704, 13.91], [4.138, 3.607, 17.718], [2.128, 10.159, 22.488], [3.879, 9.01, 22.914], [9.126, 0.912, 20.903], [5.678, 0.938, 18.811], [7.34, 2.152, 19.292], [9.661, 10.416, 14.921], [6.534, 10.281, 15.851], [7.453, 7.106, 19.196], [7.314, 3.572, 16.748], [3.878, 0.952, 22.858], [2.128, 8.692, 21.095], [4.629, 7.048, 14.511], [5.629, 6.168, 20.901], [3.213, 6.018, 15.222], [3.878, 2.327, 21.387], [9.128, 3.437, 21.098], [5.628, 4.911, 22.483], [7.375, 3.762, 22.913], [3.876, 7.578, 21.384], [0.201, 3.115, 17.355], [7.377, 9.01, 22.91], [2.13, 6.368, 18.751], [3.766, 5.135, 18.912], [0.379, 3.759, 22.913], [6.061, 4.712, 17.89], [5.629, 10.16, 22.486], [9.13, 8.689, 21.095], [0.375, 6.2, 22.863], [8.834, 0.832, 18.764], [1.816, 9.504, 18.021], [9.131, 6.161, 20.902], [2.217, 0.952, 18.558], [2.122, 6.166, 20.904], [3.878, 3.761, 22.912], [0.73, 4.979, 18.233], [0.392, 9.673, 16.586], [0.377, 7.572, 21.388], [8.973, 6.99, 16.996], [5.528, 6.475, 18.702], [0.837, 1.05, 16.917], [0.378, 9.008, 22.914], [7.377, 6.203, 22.854], [5.644, 2.239, 17.168], [2.128, 4.91, 22.486], [7.377, 2.324, 21.388], [0.361, 7.3, 19.284], [3.85, 7.632, 19.257], [0.378, 2.324, 21.387], [5.628, 3.444, 21.092], [8.666, 1.907, 16.966], [5.65, 7.84, 17.186], [0.225, 1.888, 19.208], [5.63, 0.918, 20.906], [9.128, 4.909, 22.486], [0.376, 0.949, 22.858], [3.895, 9.567, 15.351], [7.595, 8.379, 11.721], [7.562, 8.597, 17.619], [7.629, 5.128, 15.595], [0.24, 4.681, 14.2], [2.275, 2.828, 17.613], [0.57, 7.401, 13.625], [0.095, 3.489, 15.467], [3.667, 8.743, 17.405], [2.552, 9.418, 14.155], [8.886, 4.232, 17.941], [4.804, 0.833, 15.808], [1.192, 8.518, 15.104], [6.878, 2.699, 14.648], [0.008, 5.593, 11.104], [3.947, 4.411, 15.948], [7.634, 7.76, 14.974], [7.987, 0.954, 15.28]]}, "structure_after_r2SCAN": {"cell_angstrom": [10.5, 10.5, 28.0], "elements": "O Si O O O O O O O O O O O Si Si Si O O Si Si O O O O Si Si O Si Si O Si O Si O O O O Si O Si Si O O O Si O O O O O Si O O O O O O O Si O Si O Si O O Si Si Si Si O O O O Hf O O O Hf O O O Hf O O Hf O O Hf Hf O O Hf O O O O Hf O O O O Hf Hf O Hf O Hf Hf O Hf O O O Hf O O Hf O O Hf O O O Hf Hf O Hf O O O O Hf Hf O O Hf O O O O O Hf O O O Mg O Ga O Mg O Mg Ga O Mg O O Mg O O Mg", "tags": "10011000111011110011001000001110011011000111110101101001111000011100110012112122211122112221111112212122222121121222112122112111221221122111222111111111111111111", "positions_angstrom": [[9.694, 7.178, 11.858], [8.002, 7.991, 5.972], [7.133, 3.147, 7.343], [7.952, 6.495, 9.39], [0.738, 4.447, 9.564], [8.863, 3.274, 5.435], [6.727, 7.056, 5.585], [1.797, 2.548, 8.422], [9.353, 6.396, 14.436], [4.862, 4.481, 12.906], [1.704, 6.492, 10.633], [3.029, 1.208, 6.508], [9.767, 9.631, 12.4], [6.346, 9.735, 11.771], [9.609, 2.838, 11.864], [5.22, 2.936, 13.537], [7.755, 9.486, 5.31], [6.931, 1.698, 5.086], [4.575, 5.153, 11.477], [2.77, 7.599, 11.37], [6.109, 5.636, 7.718], [7.339, 0.576, 7.446], [10.333, 2.249, 10.497], [2.779, 5.827, 8.323], [5.842, 5.8, 6.131], [6.678, 1.872, 8.213], [9.803, 2.257, 7.89], [6.895, 0.259, 5.887], [4.597, 8.986, 9.438], [4.03, 2.139, 14.18], [8.029, 6.652, 15.345], [10.271, 7.116, 8.103], [10.006, 3.238, 6.572], [1.246, 0.469, 13.532], [5.557, 2.344, 12.006], [5.298, 10.439, 5.89], [5.822, 5.293, 10.402], [6.945, 2.014, 11.331], [10.113, 4.796, 7.018], [2.876, 5.554, 6.724], [8.895, 7.682, 8.761], [6.991, 1.993, 9.728], [8.058, 3.159, 11.601], [5.516, 9.927, 10.369], [9.004, 8.562, 11.463], [9.626, 1.757, 12.998], [8.03, 8.326, 7.556], [3.349, 4.439, 10.573], [1.516, 6.285, 6.139], [5.382, 9.53, 13.001], [10.157, 0.315, 13.476], [4.183, 9.732, 8.055], [7.346, 0.537, 11.866], [0.881, 2.665, 5.923], [4.234, 6.1, 6.0], [9.283, 8.786, 9.857], [4.041, 6.669, 11.706], [3.21, 8.61, 10.186], [2.237, 5.223, 9.718], [3.01, 3.944, 6.53], [10.464, 6.344, 6.679], [6.355, 4.455, 5.315], [4.367, 0.51, 7.093], [10.261, 4.245, 12.295], [2.029, 8.321, 12.58], [6.313, 6.269, 9.202], [2.219, 2.569, 6.842], [7.271, 3.165, 5.73], [0.357, 2.82, 9.107], [5.466, 7.642, 9.156], [9.401, 7.14, 5.673], [5.075, 1.674, 7.996], [3.62, 0.377, 17.655], [8.609, 10.405, 22.328], [3.46, 2.359, 19.171], [8.841, 9.858, 17.614], [5.109, 8.942, 20.934], [8.847, 6.264, 18.584], [1.609, 1.164, 20.748], [1.61, 3.69, 20.936], [6.86, 1.199, 22.703], [5.407, 8.712, 14.861], [2.249, 7.161, 16.777], [6.641, 10.337, 18.723], [6.858, 7.823, 21.224], [3.358, 6.449, 22.695], [1.335, 5.896, 13.778], [3.654, 3.814, 17.569], [1.61, 10.407, 22.329], [3.36, 9.257, 22.755], [8.607, 1.159, 20.744], [5.189, 1.161, 18.672], [6.838, 2.39, 19.114], [9.284, 10.561, 14.816], [6.159, 10.409, 15.768], [6.953, 7.337, 19.037], [6.861, 3.76, 16.647], [3.36, 1.199, 22.699], [1.61, 8.94, 20.937], [4.205, 7.198, 14.384], [5.11, 6.416, 20.742], [2.782, 6.208, 15.119], [3.359, 2.574, 21.228], [8.609, 3.685, 20.939], [5.109, 5.158, 22.324], [6.856, 4.009, 22.754], [3.358, 7.825, 21.226], [-0.272, 3.328, 17.227], [6.858, 9.257, 22.751], [1.628, 6.593, 18.603], [3.263, 5.351, 18.748], [-0.14, 4.006, 22.754], [5.565, 4.928, 17.728], [5.11, 10.408, 22.328], [8.611, 8.936, 20.936], [-0.144, 6.447, 22.704], [8.346, 1.044, 18.633], [1.373, 9.708, 17.924], [8.613, 6.409, 20.743], [1.735, 1.172, 18.425], [1.604, 6.413, 20.745], [3.36, 4.008, 22.754], [0.236, 5.223, 18.056], [-0.042, 9.838, 16.497], [-0.141, 7.82, 21.229], [8.489, 7.207, 16.838], [5.032, 6.674, 18.559], [0.391, 1.223, 16.784], [-0.14, 9.256, 22.755], [6.859, 6.45, 22.695], [5.17, 2.446, 17.008], [1.609, 5.157, 22.327], [6.858, 2.572, 21.229], [-0.147, 7.542, 19.115], [3.364, 7.857, 19.101], [-0.14, 2.571, 21.228], [5.109, 3.691, 20.933], [8.233, 2.108, 16.845], [5.186, 8.023, 17.025], [-0.27, 2.109, 19.057], [5.112, 1.165, 20.747], [8.609, 5.156, 22.328], [-0.143, 1.197, 22.699], [3.527, 9.726, 15.251], [7.4, 8.504, 11.629], [7.077, 8.839, 17.496], [7.195, 5.292, 15.46], [-0.145, 4.873, 14.097], [1.781, 3.053, 17.477], [0.216, 7.58, 13.536], [-0.374, 3.675, 15.336], [3.215, 8.956, 17.276], [2.214, 9.543, 14.046], [8.406, 4.449, 17.828], [4.417, 0.998, 15.676], [0.816, 8.704, 15.001], [6.542, 2.803, 14.552], [-0.119, 5.682, 11.021], [3.449, 4.553, 15.776], [7.206, 7.885, 14.742], [7.606, 1.096, 15.192]]}, "run_times": ["melt and quench of 2 cells with the learned potential PET-MAD, 64 runs (161 atoms): 2,047 to 5,762 s each on 4 vCPUs (AMD EPYC, Intel Xeon).", "r²SCAN relaxation, 128 runs (161 atoms): 95 to 1,109 s each on 16 vCPUs (AMD EPYC, Intel Xeon).", "HSE06 single point, 4 runs (161 atoms): 437 to 727 s each on 16 vCPUs (AMD EPYC, Intel Xeon)."]}